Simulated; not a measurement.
{"formula": "VMn2CoIr2Ga2", "space_group": "P-4m2", "property": "plasma frequency and Fermi velocity", "method": {"name": "r²SCAN", "program": "The DFT code and BoltzTraP2 26.3.1", "known_error": "In our tests on 28 metals, its plasma frequencies missed the measured ones by 13% in the median and were mostly too high, most of all in the magnets Fe and FeSn, at 1.7 and 2.6 times the measured."}, "notes": ["BoltzTraP2 interpolated the bands from 189 irreducible k-points. The sums over the Fermi surface are at 300 K, without spin–orbit coupling. The plasma frequency is Drude's, unscreened. All electrons are taken to have one mean free path λ, which isn't calculated. Correlations that make electrons heavier are left out.", "These are the figures of the magnetic order that is given, and can change much with that order.", "The remaining notes are on the crystal's structure and ground state.", "r²SCAN can give a metal moments that are too large, or that the real one lacks, and can choose the wrong order."], "values": {"plasma_frequency_eV": 3.44, "rms_fermi_velocity_1e5_m_per_s": 3.77, "resistivity_times_mean_free_path_1e-16_ohm_m2": 16.7, "lowest_plasma_frequency_eV": 3.02, "highest_plasma_frequency_eV": 3.64, "resistivity_times_mean_free_path_along_best_axis_1e-16_ohm_m2": 14.9, "resistivity_times_mean_free_path_along_worst_axis_1e-16_ohm_m2": 22.1, "spin_polarisation_of_current_percent": 37}, "structure": {"cell": {"a": 4.217, "c": 6.021}, "sites": [["V", "1a", 0, 0, 0], ["Mn", "2g", 0, 0.5, 0.2522], ["Co", "1c", 0.5, 0.5, 0.5], ["Ir", "1b", 0.5, 0.5, 0], ["Ir", "1d", 0, 0, 0.5], ["Ga", "2g", 0, 0.5, 0.734]], "relaxed_in": "r²SCAN", "starting_structure": "a calculated one from the Open Quantum Materials Database"}, "ground_state": {"method": "r²SCAN", "program": "dft", "energy_above_hull_meV_per_atom": 0, "magnetic_order": "ferrimagnetic"}, "notes_on_the_results": {"notes": ["The plasma frequency is 3.64 eV in the ab plane and 3.02 along c, with a root mean square of 3.44.", "The resistivity times λ is 14.9 × 10⁻¹⁶ Ω m² in the ab plane and 22.1 along c, with a harmonic mean of 16.7.", "The mean plasma frequency is 2.85 eV for the majority spin and 1.94 eV for the minority spin, which add in squares. In these sums the two spins have 0.24 and 0.19 states per eV and atom, with root-mean-square velocities of 4.20 and 3.17 × 10⁵ m/s. With one relaxation time, the current's spin polarisation is 37%, in favour of the majority spin."]}, "run_times": {"this_property": ["r²SCAN single point with band energies, 3 runs (8 atoms, 810 k-points, spin-polarised): from 15 s (bands at 75 k-points) to 29 s (bands at 320 k-points) on 16 vCPUs (AMD EPYC), summing to 68 s.", "BoltzTraP2, band interpolation and Boltzmann transport, 2 runs (8 atoms): 7 s (11 bands, 75 irreducible k-points) and 8 s (13 bands, 189 irreducible k-points) on 4 vCPUs (AMD EPYC).", "Together these used 19 vCPU-minutes."]}}